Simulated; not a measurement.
{"fragment": "BO", "formula": "BO", "face": "Al₃Sc(111)", "about": "Part of a survey of atoms and small clusters of C, B, Si and P, some with N or O, which a precursor or co-reactant might leave in the thermal atomic layer deposition of Al3Sc on itself. The slab was cut from the crystal at rev-vdW-DF2's lattice (a = 4.094 Å), and is 7.3 Å thick, with its lowest 50% of atoms held and Al and Sc outermost. In rev-vdW-DF2 it had the lowest surface energy of 9 endings of 5 low-index faces that aren't polar, each in its smallest cell, at chemical potentials midway between those of the film's equilibria with its two neighbouring solids. In rev-vdW-DF2's tests of this slab with Cl, CO and an adatom, a finer k-mesh than the energies' moved an energy of adsorption by up to 0.03 eV (2.3%), a wider cell (where the site was the same) by 0.04 eV (2.8%), and more held layers by 0.11 eV (7.6%), where the percentages are of those energies' mean size.", "method": "Plane-wave PAW DFT. rev-vdW-DF2 made the structures and vibrations, from starts that learned potentials proposed, and r²SCAN+rVV10, optB88-vdW and RPBE are single points on those structures. optB88-vdW is close kin to rev-vdW-DF2, so their agreement shows little, and RPBE has no dispersion, so it binds large fragments too weakly. A star marks what is adsorbed. Each fragment is alone in its cell on a clean face, where a film that grows is crowded and rough. Energies are electronic, with no zero-point energy unless they say so. The slab is Al48Sc16, with its lowest 32 atoms held, in a cell of 1.16 nm² by 22.5 Å, with a dipole correction. Its k-mesh is 2×2 shifted for structures and 3×3 shifted for energies, which are extrapolated from a Gaussian smearing of 0.2 eV. Each energy had a search for lower electronic states. rev-vdW-DF2's also tested for a magnet, and the other methods have spin only where it found one. Free molecules and solids were relaxed in rev-vdW-DF2 too, in cells and meshes of their own, and each method has one cutoff for them and the slab. Atoms count as bonded within 1.22 times the sum of their covalent radii plus 0.1 Å, and hollows of different stacking aren't told apart. Wavenumbers are with the slab held still, so by the reduced mass the stretch of a bond to one of its atoms is too low, by up to about half where that atom is much the lighter.", "search": "The learned potential PET-MAD relaxed 40 starts, which were made by docking it at random sites. It then tried 16 changes to the lowest. Another learned potential relaxed 48 more starts. DFT relaxed 5 of the proposed structures.", "known_errors": ["Against 9 binding energies of H, O and small molecules on Ru, Rh and Ir, derived from measurements, the mean absolute error was 0.33 eV (29% of the mean size) in rev-vdW-DF2, 0.49 (43%) in r²SCAN+rVV10, 0.33 (29%) in optB88-vdW and 0.29 (25%) in RPBE. In rev-vdW-DF2, all of them were too strong. RPBE's error is mostly that of NH₃ and two alkanes, which it binds too weakly or not at all. In rev-vdW-DF2, 7 differences between them of over 0.2 eV (0.61 on average) were 25% off, and 100% had the right sign. So rev-vdW-DF2 missed our pass mark (0.2 eV and 25%, with differences under 50% off and 85% right in sign). Trends between faces are barely tested. No measured case had a halogen, a precursor or a large ligand, or was on Mo or a compound.", "No measured case had B, Si, P, a bare cluster or a C–C scission, and the error in an energy of formation grows with each atom.", "A random 75 early fragments were searched again, about three times as hard and from another seed. In rev-vdW-DF2 that found a state over 0.1 eV lower (3% of a mean formation energy) in 6 of them, by at most 0.8 eV. The larger ones among them had had about 50 to 65 starts on PET-MAD, where later ones have 112."], "formation_energy_eV": {"reaction": "BH3(g) + H2O(g) → BO* + 2.5 H2(g)", "rev-vdW-DF2": -1.66, "r²SCAN+rVV10": -1.58, "optB88-vdW": -1.71, "RPBE": -1.17, "range": "0.54 eV, 35% of their mean size (0.13 eV without RPBE)", "signs": "agree"}, "in_rev-vdW-DF2": {"bonded": "B to 2 Al and 1 Sc; O to 1 Sc", "bonds_to_the_slab_Å": {"B1–Al(s)": [2.25, 2.31], "B1–Sc(s)": [2.41], "O2–Sc(s)": [2.16]}, "own_bonds_Å": {"B1–O2": 1.27}, "bader_charge_e": -1.27, "bader_charges_e": {"B1": 0.18, "O2": -1.45}, "work_function_eV": {"clean": 4.43, "with_it": 4.68}, "d_band_centre_of_the_bonded_atoms_when_clean_eV": 1.95, "largest_move_of_a_slab_atom_Å": 0.23, "wavenumbers_cm-1": "130 164 222 260 411 1491", "poses_and_their_eV_above_it_on_the_structures_mesh": [["B to 2 Al and 1 Sc; O to 1 Sc", 0.0], ["B to 3 Al and 2 Sc; O to 1 Al and 1 Sc", 0.2], ["B to 2 Al and 1 Sc; O to 1 Al and 1 Sc", 0.28]], "structure_Å": "B1 0.00 0.00 1.52; O2 -0.05 1.15 2.06; Sc(s) -0.05 1.89 0.03; Al(s) -1.52 -0.74 -0.04; Al(s) 1.44 -0.74 -0.04"}, "run_times": ["a search for a fragment's poses with the learned potential PET-MAD (66 atoms): 107 s on 16 vCPUs (Intel Xeon).", "relaxations with a learned potential, and not DFT (66 atoms): 3 s on one shared H100.", "rev-vdW-DF2 relaxation of a slab, 6 runs (64 to 66 atoms): 17 to 122 s each on 16 vCPUs (AMD EPYC, Intel Xeon).", "rev-vdW-DF2 single point on a slab, with a search for lower electronic states, 3 runs (64 to 66 atoms): 12 to 181 s each on 16 vCPUs (AMD EPYC, Intel Xeon).", "r²SCAN+rVV10 single point on a slab, with a search for lower electronic states, 2 runs (64 to 66 atoms): 69 to 283 s each on 16 vCPUs (AMD EPYC, Intel Xeon).", "optB88-vdW single point on a slab, with a search for lower electronic states, 2 runs (64 to 66 atoms): 25 to 29 s each on 16 vCPUs (AMD EPYC).", "RPBE single point on a slab, with a search for lower electronic states, 2 runs (64 to 66 atoms): 20 to 25 s each on 16 vCPUs (AMD EPYC).", "rev-vdW-DF2 force constants of an adsorbate by finite differences in the DFT code (66 atoms): 91 s on 16 vCPUs (AMD EPYC)."]}